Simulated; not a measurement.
{"formula": "CaMgAuGa", "space_group": "C2/m", "property": "optical response and colour of a metal", "method": {"name": "r²SCAN", "program": "dft", "known_error": "In our tests on 21 metals, its reflectance near 633 nm missed the measured one by 4 percentage points in the median, but by 19 to 28 in copper, TiN and AuAl₂, and in an earlier test by 38 in VN."}, "notes": ["The spectrum is that of independent particles, without local fields or spin–orbit coupling. The free electrons' damping isn't calculated, but taken as 0.1 eV. The transitions between bands are smeared by 0.1 eV, and their lifetimes, which would smooth peaks and dips, are left out.", "A reflectance is a flat surface's at normal incidence, and the colour is that of its mirror reflection in daylight. They and ε are means over polarisations. The film is free-standing and has that mean ε, and the sunlight is AM1.5G. The sphere is far smaller than the wavelength, and a value for a range is a mean over photon energy.", "r²SCAN puts the filled d bands of Au too high, so any transitions from them begin too low, in a true metal by some tenths of an eV.", "The lowest plasmon is taken as the first energy at which ε₁ rises through zero with an ε₂ under 2, or under 5 if that zero is sharp. The strongest peak of energy loss can lie far higher. Over 8 eV ε₁ often grazes zero, so the plasmon can be many eV wide, and another zero could have counted. Its energy hasn't been tested against measurement."], "structure": {"cell": {"a": 10.291, "b": 4.499, "c": 7.522, "beta": 95.49}, "sites": [["Ca", "4i", 0.0737, 0, 0.2782], ["Mg", "4i", 0.3465, 0, 0.0607], ["Au", "4i", 0.2184, 0, 0.7224], ["Ga", "4i", 0.3734, 0, 0.4393]], "relaxed_in": "r²SCAN", "starting_structure": "a calculated one from the Open Quantum Materials Database"}, "values": {"unscreened_plasma_energy_of_free_electrons_eV": 4.1, "least_unscreened_plasma_energy_over_polarisations_eV": 3.83, "polarisation_of_plasmon_and_onset": "in the direction in which the crystal conducts best", "lowest_plasmon_eV": 11.69, "interband_onset_eV": null, "reflectance_percent": {"450 nm": 57, "550 nm": 58, "633 nm": 62, "650 nm": 63}, "permittivity_at_633_nm": {"ε1": -7.6, "ε2": 15}, "interband_ε2": {"0.5 eV": 74, "0.75 eV": 51, "1 eV": 39, "1.25 eV": 31, "1.5 eV": 22, "2 eV": 15, "3 eV": 10, "5 eV": 4.1}, "plasmonic_quality_−ε1/ε2_at_633_nm": 0.49, "colour_CIELAB": {"L*": 81, "a*": 2, "b*": 2, "C*": 3}, "sunlight_absorbed_by_an_opaque_piece_percent": 35, "daylight_through_a_10_nm_film_percent": 29, "width_of_hyperbolic_range_eV": 0.0, "absorption_of_a_small_sphere_in_water_um2_per_um3": {"400 to 700 nm": 20, "700 to 1350 nm": 4.7}, "mean_interband_ε2_from_800_to_2500_nm": 41}, "ground_state": {"method": "r²SCAN", "program": "dft", "energy_above_hull_meV_per_atom": 54, "magnetic_order": "none"}, "notes_on_the_results": {"notes": ["The free electrons' plasma energy is 4.10 eV (4.4 along b, 4.1 at 16° from c and 3.8 at 11° from a). The plasmon is given for light polarised in the direction in which the crystal conducts best. With the transitions between bands, the lowest plasmon lies at 11.69 eV, where that polarisation's ε₁ rises through zero and ε₂, with the free electrons' part, is 0.73.", "For light polarised in the direction in which the crystal conducts best, the ε₂ of the transitions between bands is already over 1 at 0.3 eV, the lowest energy that is looked at, so no onset is given. A clear window, in which it stays under 1 just above the plasmon, is looked for only where the plasmon lies under 5 eV.", "At 633 nm, by axis, ε is −11 + 17i at 15° from a, −7.9 + 13i at 21° from c and −3.7 + 16i along b. Depending on the polarisation, the reflectance runs from 55 to 66%, a contrast of 11 points.", "The absorption of a small sphere of it in water has no strong, clear peak between 0.5 and 5 eV, but rises to 104 μm² per μm³ by 5 eV. The sphere's plasmon needs ε₁ near −3.5 and a small ε₂."]}, "run_times": {"this_property": ["r²SCAN single point with independent-particle optics (8 atoms, 360 k-points, 113 bands, k·p interpolation between the k-points): 3.1 min on 4 vCPUs (Intel Xeon)."]}}